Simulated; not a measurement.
{"about": "The threshold displacement energy is the least kinetic energy that one atom of a crystal has to be given for a defect to be left behind. It decides which ions and electrons damage the crystal in plasma etching, ion implantation and electron microscopy, and it depends strongly on the direction of the kick.", "case": "Al, bonded to 6 O, in Al2O3 (corundum structure), kicked in one direction (random direction 5, along [1 −0.1 −0.9 0.02], 42° from pointing at a bonded neighbour)", "series": ["Displacing Al, bonded to 6 O, in Al2O3 (corundum structure), as the kick's direction (indexed in hexagonal axes) changes", "Displacing an atom A, bonded to 6 X, in crystals A2X3 of the corundum structure, with the kick's direction fixed (random direction 5, along [1 −0.1 −0.9 0.02], 42° from pointing at a bonded neighbour), as the crystal changes"], "method": "Born–Oppenheimer molecular dynamics in r²SCAN, in VASP (plane waves to 400 eV, the PAW files Al_GW, O_GW_new, the Γ point alone, no spin, and Gaussian smearing of 0.1 eV), in a cell of 190 atoms at the lattice constants of r²SCAN. One atom of the relaxed crystal is given the kick, and our own velocity Verlet integrator moves the atoms on VASP's forces. Friction on the half of the atoms that lie farthest from the kick stands in for the rest of the crystal. A trajectory ends once every atom is back on a site of its own element, though not necessarily its first one, or once the damage has stopped changing. What is left is then relaxed, and counts as damage if an atom is still out of place and the cell lies over 0.5 eV above the perfect one. The kick is raised in strides of 20%, or more while no atom gets far, and the first stride that leaves damage is halved. Where an atom first went over 1.8 bonds and came back, at under two thirds of the threshold, the kicks 9.5% on either side are tried too.", "limits": "The nuclei are classical and start at rest, with no thermal or zero-point motion, which would blur the threshold. The electrons stay in their lowest state without spin, so excited states and doping play no part. The cell as a whole is neutral, though a vacancy and an interstitial in it can take opposite charges. Damage counts as lasting if it's still there at the end, however small the barrier to its healing, so much of it may not survive at room temperature. A stronger kick doesn't always leave more damage, and a narrow window of damage can be missed between the kicks that were tried, or below them.", "tests_of_the_method": "The cell's size, the friction and the rules for ending a trajectory were tested without DFT, on 180 thresholds in eight classical models of Si, diamond, SiC, GaN, CdTe, quartz and MgO, against longer runs in cells of about 4,000 atoms with no friction, and with the damage relaxed in both. Of the thresholds for any damage, 60% were the same and 86% within 20%, but 8% differed by over a factor of 1.5, and those for a vacancy and an interstitial did about as well. In the same models a search in steps of 9.5% found a lower window of damage in a tenth of the cases, a median 30% lower. The PAW files' errors at short range are from two free atoms' energy in r²SCAN, in VASP at 400 eV, less that with all electrons, in PySCF. Of 24 relaxed vacancy–interstitial pairs that were drawn at random (in Al2O3, AlN, GaAs, Ge, MgO, Si3N4, SiC, SiGe, SiO2), and run for 0.5 ps at about 250 K, 24 lasted. ", "lab_check": "In oxides this method missed its check against measurements. It sets r²SCAN's least threshold for a vacancy and an interstitial, over 10 to 16 directions, against one study's least threshold for each atom, as measured by irradiation with electrons: Al in Al2O3, 16.4 against 18 eV (−9%, Radiation Effects 74, 181 (1983)); O in Al2O3, 21.6 against 76 eV (−72%, Radiation Effects 74, 181 (1983)); O in MgO, 19.7 against 49 eV (−60%, J. Chem. Phys. 90, 807 (1989)). Other measurements for O in Al2O3 run from 40 to 90 eV. The median error is 60%, against a pass mark of 25%. Of the 3 pairs whose measured values differ by a factor of 1.5 or more, 3 are in the right order, against a mark of 80%, and the error in their log ratios is 81% of those ratios' size, against a mark of 50%. That is 3 of the 6 atoms that were planned, and the rest were left out for their cost and their little use in chips. Our damage may be among any element and has to last only a picosecond or less, whereas a measurement is put down to one element, and sees only defects that last far longer. The cause of the miss isn't known. These lowest pairs were each run for 0.5 ps at about 280 K and at 890 K. That of O in Al2O3 healed in one of its two runs, but the next lowest, at 23.7 eV, lasted, as did the other two.", "crystal_in_r²SCAN": {"name": "Al2O3 (corundum structure)", "axes_in_which_directions_are_indexed_Å": {"a": [4.753, 0.0, 0.0], "b": [-2.376, 4.116, 0.0], "c": [0.0, 0.0, 12.973]}, "volume_per_atom_Å³": 8.46, "masses_Da": {"Al": 26.98, "O": 16.0}, "shortest_distance_between_the_supercell's_images_Å": 12.7, "the_struck_atom's_bonds_Å": {"O": [1.85, 1.85, 1.85, 1.97, 1.97, 1.97]}, "the_struck_atom's_Bader_charge": 2.52, "mean_Bader_charges": {"Al": 2.52, "O": -1.68}}, "direction": {"name": "random direction 5, along [1 −0.1 −0.9 0.02], 42° from pointing at a bonded neighbour", "unit_vector": [0.907, 0.421, 0.036], "atoms_near_its_line": [{"element": "O", "ahead_Å": 1.37, "aside_Å": 1.41}, {"element": "O", "ahead_Å": 1.38, "aside_Å": 1.24}, {"element": "Al", "ahead_Å": 2.75, "aside_Å": 0.45}, {"element": "O", "ahead_Å": 2.83, "aside_Å": 1.53}, {"element": "O", "ahead_Å": 3.89, "aside_Å": 1.46}, {"element": "O", "ahead_Å": 4.23, "aside_Å": 1.29}]}, "threshold_displacement_energy_in_r²SCAN": {"for_any_lasting_damage": {"eV": 84.8, "between_eV": [81.0, 88.7]}, "for_a_vacancy_and_an_interstitial": {"eV": 84.8, "between_eV": [81.0, 88.7]}, "about": "Each is the middle of the two kicks that it lies between. The second needs an empty site: one that is left over when as many sites as possible are each given an atom of their own, within 0.8 of their shortest bond, or 0.65 for an atom of another element that has a nearer site. The second is usually sought up to three times the first, or 153 eV. The first also counts switched bonds and swapped atoms, if they cost over 0.5 eV. Either counts damage among any of the crystal's elements, and not only the struck one."}, "kicks_tried_in_r²SCAN": [{"kick_eV": 11.9, "outcome": "no damage: the crystal healed", "farthest_move_of_the_struck_atom_Å": 1.01, "most_kinetic_energy_of_another_atom_eV": 1.9, "fs": 77, "steps": 27, "drift_in_energy_as_percent_of_the_kick": 0.6}, {"kick_eV": 17.2, "outcome": "no damage: the crystal healed", "farthest_move_of_the_struck_atom_Å": 1.3, "most_kinetic_energy_of_another_atom_eV": 3.4, "fs": 162, "steps": 57, "drift_in_energy_as_percent_of_the_kick": 0.9}, {"kick_eV": 20.6, "outcome": "no damage: the crystal healed", "farthest_move_of_the_struck_atom_Å": 1.39, "most_kinetic_energy_of_another_atom_eV": 4.5, "fs": 152, "steps": 58, "drift_in_energy_as_percent_of_the_kick": 0.8}, {"kick_eV": 24.8, "outcome": "no damage: the crystal healed", "farthest_move_of_the_struck_atom_Å": 1.51, "most_kinetic_energy_of_another_atom_eV": 6.1, "fs": 130, "steps": 55, "drift_in_energy_as_percent_of_the_kick": 0.7}, {"kick_eV": 29.7, "outcome": "no damage: the crystal healed", "farthest_move_of_the_struck_atom_Å": 1.64, "most_kinetic_energy_of_another_atom_eV": 8.2, "fs": 127, "steps": 59, "drift_in_energy_as_percent_of_the_kick": 0.2}, {"kick_eV": 35.7, "outcome": "no damage: the crystal healed", "farthest_move_of_the_struck_atom_Å": 1.77, "most_kinetic_energy_of_another_atom_eV": 11.1, "fs": 124, "steps": 69, "drift_in_energy_as_percent_of_the_kick": 0.5}, {"kick_eV": 42.8, "outcome": "no damage: the crystal healed", "farthest_move_of_the_struck_atom_Å": 1.91, "most_kinetic_energy_of_another_atom_eV": 14.7, "fs": 125, "steps": 75, "drift_in_energy_as_percent_of_the_kick": 0.1}, {"kick_eV": 51.4, "outcome": "no damage: the crystal healed", "farthest_move_of_the_struck_atom_Å": 2.05, "most_kinetic_energy_of_another_atom_eV": 19.6, "fs": 126, "steps": 82, "drift_in_energy_as_percent_of_the_kick": 0.1}, {"kick_eV": 61.6, "outcome": "no damage: the crystal healed", "farthest_move_of_the_struck_atom_Å": 2.21, "most_kinetic_energy_of_another_atom_eV": 25.7, "fs": 156, "steps": 98, "drift_in_energy_as_percent_of_the_kick": 0.0}, {"kick_eV": 74.0, "outcome": "no damage: the crystal healed", "farthest_move_of_the_struck_atom_Å": 2.4, "most_kinetic_energy_of_another_atom_eV": 33.0, "fs": 161, "steps": 111, "drift_in_energy_as_percent_of_the_kick": 0.1}, {"kick_eV": 81.0, "outcome": "no damage: the crystal healed", "farthest_move_of_the_struck_atom_Å": 2.52, "most_kinetic_energy_of_another_atom_eV": 36.9, "fs": 178, "steps": 118, "drift_in_energy_as_percent_of_the_kick": -0.1}, {"kick_eV": 88.7, "outcome": "damage (empty sites: 2 Al; atoms between sites or sharing one: 2 Al)", "farthest_move_of_the_struck_atom_Å": 2.91, "most_kinetic_energy_of_another_atom_eV": 40.9, "stored_energy_eV": 7.36, "fs": 605, "steps": 242, "drift_in_energy_as_percent_of_the_kick": -0.4}], "course_of_the_weakest_damaging_kick_in_r²SCAN": {"kick_eV": 88.7, "columns": ["fs", "the struck atom's distance from its site, Å", "its kinetic energy, eV", "the cell's potential energy, eV"], "rows": [[3.13, 0.78, 79.93, 8.56], [4.98, 1.2, 67.0, 19.67], [7.49, 1.71, 46.54, 33.53], [11.15, 2.23, 20.27, 39.11], [16.17, 2.57, 2.52, 26.57], [24.49, 2.7, 0.54, 44.08], [35.67, 2.77, 0.38, 48.13], [53.36, 2.9, 0.56, 60.99], [80.46, 2.77, 0.19, 52.41], [120.91, 2.16, 0.52, 42.32], [181.57, 1.64, 0.72, 33.44], [272.38, 1.23, 0.07, 27.85], [406.73, 0.15, 0.03, 17.89]], "highest_potential_energy": {"eV": 60.99, "as_percent_of_the_kick": 69, "fs": 53.4, "the_struck_atom's_distance_from_its_site_Å": 2.9}, "most_kinetic_energy_of_another_atom": {"element": "Al", "eV": 40.95, "fs": 16.8}, "closest_approaches_Å": {"Al–Al": 1.15, "Al–O": 1.14, "O–O": 1.6}, "error_of_the_PAW_files_for_two_free_atoms_that_close_as_percent_of_the_kick": {"Al–Al": -2.6, "Al–O": -0.2, "O–O": 0.1}}, "what_it_leaves_in_r²SCAN": {"kick_eV": 88.7, "the_struck_atom_ends": "on its own site, 0.2 Å from its start", "empty_sites": [{"element": "Al", "from_the_struck_atom's_site_Å": 2.79}, {"element": "Al", "from_the_struck_atom's_site_Å": 5.9}], "atoms_out_of_place": 2, "those_atoms": [{"atom": "another Al (number 143)", "moved_Å": 2.67, "nearest_site": "O", "from_that_site_Å": 1.91, "from_the_nearest_empty_site_or_its_periodic_image_Å": 2.67, "neighbours_Å": [["O", 1.8], ["O", 1.81], ["O", 1.83], ["O", 1.86], ["O", 1.95], ["O", 1.95], ["Al", 2.29], ["Al", 2.31]]}, {"atom": "another Al (number 71)", "moved_Å": 1.57, "nearest_site": "O", "from_that_site_Å": 1.34, "from_the_nearest_empty_site_or_its_periodic_image_Å": 1.57, "neighbours_Å": [["O", 1.65], ["O", 1.78], ["O", 1.81], ["O", 1.94], ["O", 2.19], ["Al", 2.45], ["Al", 2.52]]}], "atoms_that_took_a_like_atom's_site": 0, "stored_energy_eV": 7.36, "stored_as_percent_of_the_kick": 8}, "energies_by_method": {"about": "Single points in VASP, without spin, on the r²SCAN structures from the kick of 88.7 eV, each less the perfect cell's energy in the same method. They show how far the methods agree on the energies behind the threshold, and aren't thresholds themselves.", "potential_energy_of_its_highest_frame": {"r²SCAN": {"eV": 60.99}, "PBEsol": {"eV": 57.83, "percent_over_r²SCAN": -5.2}, "RPBE": {"eV": 59.84, "percent_over_r²SCAN": -1.9}, "HSE06": {"eV": 60.96, "percent_over_r²SCAN": 0.0}, "with_other_settings": {"r²SCAN on four k-points": {"eV": 61.02, "percent_over_r²SCAN": 0.0}}, "the_methods_agree_on_its_sign": true}, "energy_stored_in_the_relaxed_damage": {"r²SCAN": {"eV": 7.36}, "PBEsol": {"eV": 7.32, "percent_over_r²SCAN": -0.6}, "RPBE": {"eV": 7.52, "percent_over_r²SCAN": 2.1}, "HSE06": {"eV": 7.15, "percent_over_r²SCAN": -2.9}, "with_other_settings": {"r²SCAN on four k-points": {"eV": 7.37, "percent_over_r²SCAN": 0.1}}, "the_methods_agree_on_its_sign": true}, "spin": "In r²SCAN, a start from parallel moments on the atoms around the damage finds no lower state with spin."}, "projectiles_from_r²SCAN's_threshold_for_any_damage": {"about": "The least energy with which each could hand a free atom of this element 84.8 eV, in one head-on collision. These aren't a real ion's thresholds: it loses energy on its way in and pushes on several atoms at once, but in a compound can hand on more by way of another element's atom.", "ions_eV": {"H": 611.0, "He": 188.0, "B": 104.0, "F": 87.4, "Ar": 88.1, "As": 109.0, "Xe": 150.0}, "electron_keV": 641.0}, "doubts": ["Some of these results are doubtful; see the notes after them."], "structures": {"about": "Lengths are in Å, positions are Cartesian, and atoms are counted from 0.", "primitive_cell": {"symbols": ["Al", "Al", "Al", "Al", "O", "O", "O", "O", "O", "O"], "cell": [[2.3763, 1.3719, 4.3244], [-2.3763, 1.3719, 4.3244], [0.0, -2.7439, 4.3244]], "positions": [[0.0, 0.0, 8.4078], [0.0, 0.0, 4.5653], [0.0, 0.0, 11.0518], [0.0, 0.0, 1.9213], [-0.9205, -1.3719, 5.4054], [0.9205, 1.3719, 7.5676], [1.6484, -0.1112, 5.4054], [-1.6484, 0.1112, 7.5676], [-0.7279, 1.4831, 5.4054], [0.7279, -1.4831, 7.5676]]}, "struck_atom_of_the_primitive_cell": 0, "supercell_in_primitive_vectors": [[2, -3, 0], [-3, 0, 2], [0, 2, -3]], "struck_atom_of_the_supercell": {"number": 0, "starts_at": [-4.752, -2.744, -0.24]}, "supercell_after_the_kick_of_88.7_eV": {"symbols": ["Al", "Al", "Al", "Al", "O", "O", "O", "O", "O", "O", "Al", "Al", "Al", "Al", "O", "O", "O", "O", "O", "O", "Al", "Al", "Al", "Al", "O", "O", "O", "O", "O", "O", "Al", "Al", "Al", "Al", "O", "O", "O", "O", "O", "O", "Al", "Al", "Al", "Al", "O", "O", "O", "O", "O", "O", "Al", "Al", "Al", "Al", "O", "O", "O", "O", "O", "O", "Al", "Al", "Al", "Al", "O", "O", "O", "O", "O", "O", "Al", "Al", "Al", "Al", "O", "O", "O", "O", "O", "O", "Al", "Al", "Al", "Al", "O", "O", "O", "O", "O", "O", "Al", "Al", "Al", "Al", "O", "O", "O", "O", "O", "O", "Al", "Al", "Al", "Al", "O", "O", "O", "O", "O", "O", "Al", "Al", "Al", "Al", "O", "O", "O", "O", "O", "O", "Al", "Al", "Al", "Al", "O", "O", "O", "O", "O", "O", "Al", "Al", "Al", "Al", "O", "O", "O", "O", "O", "O", "Al", "Al", "Al", "Al", "O", "O", "O", "O", "O", "O", "Al", "Al", "Al", "Al", "O", "O", "O", "O", "O", "O", "Al", "Al", "Al", "Al", "O", "O", "O", "O", "O", "O", "Al", "Al", "Al", "Al", "O", "O", "O", "O", "O", "O", "Al", "Al", "Al", "Al", "O", "O", "O", "O", "O", "O"], "cell": [[11.8813, -1.3719, -4.3244], [-7.1288, -9.6036, -4.3244], [-4.7525, 10.9755, -4.3244]], "positions": [[-4.58, -2.67, -0.22], [-4.73, -2.74, -4.07], [-4.72, -2.78, 2.37], [-4.73, -2.76, -6.73], [-5.67, -4.12, -3.24], [-3.9, -1.35, -1.18], [-3.11, -2.87, -3.27], [-6.37, -2.63, -1.08], [-5.51, -1.25, -3.3], [-4.02, -4.24, -1.08], [-4.75, -5.49, 4.09], [-4.76, -5.45, 0.25], [-4.75, -5.49, 6.73], [-4.75, -5.49, -2.39], [-5.67, -6.83, 1.12], [-3.84, -4.14, 3.28], [-3.1, -5.62, 1.08], [-6.41, -5.39, 3.26], [-5.52, -4.03, 1.09], [-4.02, -6.97, 3.25], [-7.11, 1.37, -0.25], [-7.09, 1.37, -4.06], [-7.1, 1.38, 2.37], [-7.08, 1.43, -6.74], [-8.01, 0.02, -3.17], [-6.22, 2.75, -1.09], [-5.47, 1.27, -3.25], [-8.77, 1.49, -1.05], [-7.88, 2.82, -3.26], [-6.39, -0.1, -1.09], [2.39, -6.87, -0.25], [2.38, -6.86, -4.08], [2.37, -6.85, 2.39], [2.38, -6.83, -6.72], [1.46, -8.23, -3.24], [3.3, -5.48, -1.07], [4.01, -6.97, -3.23], [0.74, -6.76, -1.08], [1.65, -5.38, -3.24], [3.11, -8.35, -1.08], [-0.14, -2.78, -0.31], [-0.05, -2.73, -4.06], [-0.03, -2.77, 2.44], [-0.02, -2.74, -6.72], [-0.91, -4.16, -3.29], [0.91, -1.42, -1.17], [1.64, -2.87, -3.27], [-1.63, -2.73, -1.2], [-0.75, -1.23, -3.22], [0.75, -4.22, -1.07], [-0.01, -5.48, 4.08], [0.0, -5.52, 0.23], [-0.01, -5.48, 6.73], [-0.01, -5.49, -2.41], [-0.93, -6.88, 1.07], [0.96, -4.11, 3.24], [1.66, -5.6, 1.07], [-1.64, -5.38, 3.24], [-0.68, -4.07, 1.09], [0.73, -6.95, 3.23], [-2.45, 1.49, -0.28], [-2.38, 1.36, -4.08], [-2.39, 1.44, 2.46], [-2.36, 1.37, -6.74], [-3.27, 0.01, -3.22], [-1.46, 2.78, -1.1], [-0.73, 1.28, -3.23], [-4.05, 1.52, -1.1], [-3.1, 2.86, -3.25], [-1.56, -0.06, -0.95], [-2.39, -1.38, 4.07], [-1.44, -0.35, 0.97], [-2.38, -1.36, 6.71], [-2.4, -1.4, -2.21], [-3.35, -2.82, 1.13], [-1.52, -0.07, 3.14], [-0.5, -1.7, 1.08], [-4.05, -1.26, 3.25], [-3.11, 0.22, 1.11], [-1.65, -2.87, 3.25], [-4.76, 2.76, 4.09], [-4.78, 2.77, 0.25], [-4.74, 2.74, 6.73], [-4.75, 2.75, -2.4], [-5.66, 1.37, 1.08], [-3.84, 4.13, 3.25], [-3.14, 2.71, 1.08], [-6.4, 2.85, 3.24], [-5.49, 4.24, 1.08], [-4.04, 1.29, 3.26], [4.79, -2.78, -0.27], [4.8, -2.78, -4.09], [4.83, -2.76, 2.42], [4.79, -2.76, -6.7], [3.83, -4.13, -3.25], [5.65, -1.36, -1.06], [6.41, -2.84, -3.24], [3.16, -2.65, -1.15], [4.05, -1.27, -3.28], [5.5, -4.24, -1.08], [2.4, 1.35, -0.24], [2.39, 1.39, -4.09], [2.26, 1.41, 2.4], [2.36, 1.38, -6.72], [1.45, 0.01, -3.27], [3.29, 2.73, -1.08], [4.04, 1.27, -3.25], [0.75, 1.46, -1.07], [1.65, 2.85, -3.23], [3.11, -0.1, -1.18], [2.38, -1.39, 4.47], [2.37, -1.38, -0.12], [2.36, -1.37, 6.91], [2.38, -1.37, -2.58], [1.68, -2.69, 1.12], [3.19, -0.08, 3.23], [3.95, -1.44, 1.12], [0.92, -1.39, 3.33], [1.8, -0.02, 1.03], [3.13, -2.72, 3.25], [0.02, 5.47, -0.22], [0.02, 5.48, -4.09], [0.02, 5.5, 2.43], [0.01, 5.48, -6.73], [-0.91, 4.13, -3.24], [0.92, 6.85, -1.08], [1.65, 5.38, -3.23], [-1.63, 5.63, -1.08], [-0.7, 6.98, -3.24], [0.73, 3.99, -1.07], [0.01, 2.75, 4.1], [-0.01, 2.71, 0.25], [0.0, 2.74, 6.72], [0.01, 2.75, -2.4], [-1.02, 1.41, 1.05], [0.91, 4.11, 3.24], [1.63, 2.6, 1.08], [-1.65, 2.89, 3.25], [-0.73, 4.23, 1.08], [0.76, 1.31, 3.34], [-0.03, 0.02, 8.42], [-0.02, 0.02, 4.36], [-0.01, 0.0, 11.04], [2.31, -1.32, 2.16], [-0.89, -1.36, 5.35], [0.91, 1.38, 7.58], [1.62, -0.12, 5.49], [-1.65, 0.11, 7.56], [-0.75, 1.47, 5.37], [0.7, -1.48, 7.61], [-2.39, 6.85, 4.08], [-2.38, 6.83, 0.27], [-2.37, 6.84, 6.71], [-2.34, 6.79, -2.42], [-3.3, 5.49, 1.08], [-1.45, 8.22, 3.28], [-0.73, 6.77, 1.07], [-4.04, 6.97, 3.24], [-3.07, 8.29, 1.19], [-1.65, 5.39, 3.24], [7.15, -1.38, 4.09], [7.14, -1.36, 0.23], [7.14, -1.37, 6.71], [7.16, -1.39, -2.42], [6.2, -2.73, 1.09], [8.04, 0.0, 3.24], [8.78, -1.48, 1.08], [5.47, -1.24, 3.24], [6.41, 0.11, 1.08], [7.86, -2.85, 3.23], [4.74, 5.5, -0.24], [4.74, 5.48, -4.1], [4.74, 5.47, 2.37], [4.75, 5.5, -6.78], [3.83, 4.11, -3.24], [5.66, 6.87, -1.1], [6.4, 5.38, -3.25], [3.1, 5.59, -1.09], [4.03, 6.97, -3.25], [5.47, 4.01, -1.09], [4.73, 2.75, 4.08], [4.75, 2.75, 0.23], [4.75, 2.75, 6.72], [4.75, 2.75, -2.4], [3.85, 1.38, 1.08], [5.68, 4.09, 3.23], [6.4, 2.62, 1.08], [3.09, 2.84, 3.23], [4.01, 4.21, 1.07], [5.46, 1.25, 3.24]]}}, "notes_on_the_results": {"doubts": ["At 88.7 eV one of the 2 sites that count as empty has its own atom only 0.85 bonds away, so there may be one vacancy fewer."]}, "run_times": ["r²SCAN relaxation of the crystal's own cell in VASP (10 atoms): 78 s on 16 vCPUs (AMD EPYC).", "r²SCAN relaxation in VASP (190 atoms): 475 s on 32 vCPUs (AMD EPYC).", "a leg of a r²SCAN trajectory in VASP, 29 runs (190 atoms): 403 to 3,880 s each on 32 vCPUs (AMD EPYC, Intel Xeon).", "r²SCAN relaxation after a trajectory, in VASP (190 atoms): 819 s on 32 vCPUs (AMD EPYC).", "single points in VASP (r²SCAN, PBEsol, RPBE), 3 runs (190 atoms): 118 to 848 s each on 32 vCPUs (AMD EPYC, Intel Xeon).", "single point in VASP (r²SCAN), 4 runs (190 atoms): 140 to 1,630 s each on 32 vCPUs (AMD EPYC, Intel Xeon).", "single points in VASP (r²SCAN, HSE06), 3 runs (190 atoms): 746 to 1,581 s each on 32 vCPUs (AMD EPYC).", "r²SCAN single point in VASP, with Bader's charges by critic2 (190 atoms): 174 s on 32 vCPUs (AMD EPYC)."]}